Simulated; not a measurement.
{"material": "amorphous Al₅₂Hf₂₄Zr₁₆Ti₈ oxide", "nominal_atomic_percent": {"Al": 18.98, "Hf": 8.76, "O": 63.5, "Ti": 2.92, "Zr": 5.84}, "how_its_cells_were_made": "The learned potential PET-MAD-S 1.6 cooled 6 melts of about 102 atoms (starting temperature 3500 to 4500 K) at 77 to 98 K/ps, with its pressure corrected to DFT's, to 45% of their starting temperature, and then to 300 K in a few ps. VASP, in r²SCAN+rVV10 without spin, then relaxed each glass's atoms and volume at 0 K. Springs kept the hot anions from pairing. So fast a quench leaves more disorder than a real glass has, and the composition may really crystallise or unmix.", "cell": "Number 5 of 6. One cell's values scatter about the glass's.", "atoms_in_the_cell": {"Al": 20, "Hf": 9, "O": 66, "Ti": 3, "Zr": 6}, "structure": {"method": "A learned potential's quench, last relaxed in r²SCAN+rVV10 by our DFT code.", "cubic_cell_side_angstrom": 10.875, "positions_angstrom": {"Al": [[8.79, 0.38, 0.03], [2.61, 5.01, 2.57], [7.43, 10.12, 8.35], [8.22, 7.25, 9.13], [2.79, 1.6, 7.11], [3.25, 0.2, 1.79], [9.64, 2.15, 2.32], [1.96, 4.0, 9.04], [0.84, 6.01, 4.36], [0.61, 9.59, 0.28], [9.04, 8.32, 1.24], [9.97, 5.48, 2.09], [8.18, 9.08, 3.87], [10.09, 3.58, 0.07], [7.61, 2.27, 9.0], [4.81, 6.4, 0.86], [7.21, 6.57, 3.07], [8.94, 4.62, 4.77], [0.99, 4.06, 6.46], [1.77, 1.64, 10.31]], "Hf": [[4.75, 3.03, 0.27], [2.54, 8.8, 5.48], [1.53, 9.92, 8.38], [1.22, 6.53, 0.35], [4.46, 8.46, 8.66], [6.63, 0.45, 2.62], [5.39, 10.74, 5.82], [6.96, 7.28, 6.53], [6.49, 4.06, 5.73]], "O": [[7.61, 9.14, 2.2], [8.17, 5.4, 6.28], [4.42, 1.2, 6.8], [1.81, 2.52, 5.91], [5.56, 8.77, 6.9], [3.76, 3.78, 2.13], [0.09, 8.03, 1.42], [10.38, 5.48, 0.26], [7.55, 7.64, 4.58], [7.98, 7.99, 10.69], [2.57, 8.26, 7.5], [9.65, 6.34, 8.55], [8.42, 1.18, 3.11], [0.77, 5.99, 6.18], [6.14, 2.52, 9.88], [0.12, 8.76, 7.5], [4.67, 3.79, 4.82], [5.62, 2.13, 2.0], [1.29, 7.69, 4.06], [0.95, 5.54, 2.26], [4.05, 9.76, 4.81], [4.23, 6.4, 8.16], [6.86, 6.27, 8.52], [10.07, 5.61, 3.92], [3.21, 1.44, 0.47], [5.35, 4.1, 7.44], [3.15, 1.25, 3.28], [6.12, 9.59, 9.42], [7.14, 0.22, 6.93], [7.21, 10.35, 4.53], [2.55, 4.44, 7.3], [5.75, 1.38, 4.39], [2.22, 2.08, 8.67], [8.71, 6.77, 2.1], [9.7, 1.75, 0.59], [0.98, 3.21, 10.58], [5.53, 5.01, 0.07], [5.9, 7.12, 2.01], [3.65, 4.0, 9.73], [0.89, 0.12, 10.05], [9.85, 9.29, 3.55], [7.79, 2.84, 7.3], [1.77, 10.01, 1.61], [1.47, 10.15, 4.23], [7.32, 5.06, 3.88], [3.11, 6.24, 1.34], [5.71, 5.98, 5.8], [10.18, 3.83, 5.88], [8.86, 3.46, 9.59], [3.46, 7.12, 5.25], [8.03, 3.05, 4.81], [9.73, 9.86, 0.49], [1.95, 0.03, 6.69], [4.76, 7.76, 10.59], [10.07, 0.72, 5.69], [2.29, 4.94, 4.32], [8.1, 8.53, 7.88], [0.31, 4.03, 8.14], [1.69, 5.82, 9.46], [1.09, 8.29, 9.99], [3.36, 9.98, 9.15], [7.18, 0.15, 0.68], [0.24, 1.93, 3.18], [8.32, 0.59, 9.2], [9.47, 3.82, 1.84], [4.87, 10.24, 1.77]], "Ti": [[0.65, 9.04, 3.04], [4.44, 2.51, 3.45], [5.16, 5.08, 8.93]], "Zr": [[0.92, 1.12, 4.77], [3.75, 5.37, 6.0], [0.7, 6.96, 7.97], [6.17, 9.06, 0.56], [9.27, 4.38, 7.77], [8.25, 1.2, 5.45]]}}, "density": {"method": "The volume that VASP's r²SCAN+rVV10 gave after the learned potential's quench.", "known_error": "It was 4% from the measured density (root mean square) in 45 oxide glasses and dense films.", "g_per_cm3": 5.03}, "thermal_conductivity": {"method": "Calculated by the harmonic theory of Allen and Feldman, in r²SCAN+rVV10 without spin, by our plane-wave PAW DFT code. That relaxed the cell's atoms again at its volume, to 0.003 eV/Å, and found its force constants by perturbation theory, at 500 eV and Γ. They were interpolated to 4×4×4 wavevectors, with the long-ranged forces of the Born charges. A mode's diffusivity sums its couplings to the others by the heat flux, and we gave that sum's delta function a Gaussian's standard deviation of 1.3 meV, which is four spacings of the lower half of the modes. The modes have Bose–Einstein statistics, and the structure is frozen at every temperature. Anharmonicity, the long free paths of sound waves, any electrons' heat and a film's interfaces are left out.", "known_error": "It usually reads low, and it failed its check on films. For about 55 bulk oxide glasses at room temperature, it gave a median 0.8 of the measured value, and 0.65 to 1.1 for eight in ten. About a quarter of those were measured as diffusivities, which we multiplied by our own heat capacities. For 19 oxide and nitride films the median was 0.8 too, but that range was 0.5 to 1.6, and it predicted the changes between one laboratory's films no better than assuming none. In–Zn and In–Ga–Zn oxides read 0.45 to 0.75, and no oxide of Hf or Zr could be checked. Other temperatures are nearly unchecked, and the cold values can be much lower still, as Si₃N₄'s was at 100 K.", "at_300_k_w_per_m_k": 0.897, "along_x_y_and_z_at_300_k_w_per_m_k": [0.872, 0.909, 0.91], "by_temperature_w_per_m_k": {"100 K": 0.381, "150 K": 0.567, "200 K": 0.711, "250 K": 0.818, "300 K": 0.897, "400 K": 0.999, "500 K": 1.06, "600 K": 1.09}}, "dielectric_response": {"method": "Perturbation theory in r²SCAN+rVV10 by our DFT code, on a shifted 2×2×2 mesh, with the ions' part from the harmonic modes at Γ. One soft mode can dominate that part in a cell.", "known_error": "These weren't themselves checked against measurements. In 356 oxide cells both constants were a median 2% above those of a method in VASP, whose static constant erred by about 25% against measured oxides. That one was 1.6 to 1.8 times too high for five of nine films with much La or Zr, and only 0.4 to 0.6 of the four highest measured constants, those of Nb₂O₅, SrTa₂O₆, LaLuO₃ and a bismuth borate.", "electronic_dielectric_constant": 3.5, "static_dielectric_constant": 13.7, "mean_born_charges_e": {"Al": 2.92, "Hf": 4.6, "O": -2.13, "Ti": 4.32, "Zr": 4.66}}, "run_times": ["r²SCAN+rVV10 relaxation, perturbation theory with a field and Allen–Feldman sums in our DFT code (104 atoms): 632 s on 16 vCPUs (AMD EPYC)."]}